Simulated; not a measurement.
{"formula": "Mg2AgGe", "space_group": "P4/mmm", "property": "relaxed structure and formation energy", "method": {"name": "r²SCAN", "program": "dft", "known_error": "On alloys and other crystals with few anions or none in our tests, it missed measured formation enthalpies by 0.05 eV per atom and volumes by 1.5% on average. Its competing phases and elements may have used any of our builds. Put on one zero, their energies agreed within 0.13 meV per atom in nine of ten, but about one magnetic run in fifty ended in another state."}, "notes": ["The hull is built from a list of measured and predicted phases of these elements, in the same method. Most of those were relaxed by a learned potential and then loosely by DFT, which in a few left the potential's cell as it was.", "In our tests the cohesive energies of 22 transition metals missed by 0.4 eV per atom on average, and a compound carries its elements' errors in proportion.", "The states at the Fermi level are averaged over about 0.1 eV.", "The formation energy is relative to hcp Mg, fcc Ag and diamond Ge.", "Our list of phases has no other structure of this formula, so none was compared."], "values": {"formation_energy_eV_per_atom": -0.115, "energy_above_hull_meV_per_atom": 149, "cohesive_energy_eV_per_atom": 2.66, "band_gap_eV": 0.0, "states_at_fermi_level_per_eV_per_atom": 0.28, "unenhanced_sommerfeld_coefficient_mJ_per_K2_per_mol_of_atoms": 0.65, "density_g_per_cm3": 5.15, "volume_Å3_per_atom": 18.48, "magnetic_order": "none", "dimensions_of_bonding": 3, "is_polar": false, "nearest_neighbours_Å": {"Mg–Ag": 2.88, "Mg–Ge": 2.89}, "neighbours": {"Mg": "4 Ag at 2.88 Å, 4 Ge at 2.89 Å and 6 Mg (1 at 3.24, 1 at 3.31 and 4 at 3.36 Å)", "Ag": "8 Mg at 2.88 Å, 2 Ge at 3.28 Å and 4 Ag at 3.36 Å", "Ge": "8 Mg at 2.89 Å and 2 Ag at 3.28 Å"}, "shortest_distances_of_other_pairs_Å": {"Ge–Ge": 3.36}, "lowest_mixture_of_other_formulas": [{"formula": "Mg2Ge", "space_group": "Fm-3m", "share_of_atoms": 0.75, "formation_energy_eV_per_atom": -0.351, "structure_is_from": "the Materials Project"}, {"formula": "Ag", "share_of_atoms": 0.25}], "energy_above_that_mixture_meV_per_atom": 149}, "structure": {"cell": {"a": 3.359, "c": 6.551}, "sites": [["Mg", "2g", 0, 0, 0.2475], ["Ag", "1c", 0.5, 0.5, 0], ["Ge", "1d", 0.5, 0.5, 0.5]], "relaxed_in": "r²SCAN", "before_relaxation": {"source": "a calculated one from the Alexandria database", "space_group": "P4/mmm", "cell": {"a": 3.302, "c": 6.981}, "sites": [["Mg", "2g", 0, 0, 0.2423], ["Ag", "1c", 0.5, 0.5, 0], ["Ge", "1d", 0.5, 0.5, 0.5]]}}, "notes_on_the_results": {"notes": ["DFT reaches this structure both by itself and after a learned potential has taken the relaxation's first steps. No distortion of lower symmetry was looked for, except any that an order of spins or orbitals brings, so the crystal may be unstable against one.", "No moments survive from a start with parallel spins."]}, "run_times": {"relaxation_and_ground_state": ["The learned potential PET-MAD, first guess at the structure, which DFT may not use (4 atoms): 9 s on 4 vCPUs (AMD EPYC).", "r²SCAN single point, 4 runs (4 atoms): from 4 s (432 k-points, light settings) to 8 s (128 k-points, spin-polarised) on 4 vCPUs (AMD EPYC), summing to 26 s.", "r²SCAN relaxation, 3 runs (4 atoms): from 5 s (192 k-points, 4 steps) to 10 s (486 k-points, 6 steps) on 4 vCPUs (AMD EPYC), summing to 25 s.", "r²SCAN relaxation (4 atoms, 2,744 k-points, 5 steps): 10 s on 16 vCPUs (AMD EPYC).", "r²SCAN single point with band energies (4 atoms, 576 k-points, bands at 269 k-points): 12 s on 4 vCPUs (AMD EPYC).", "Together these used 7.5 vCPU-minutes."]}}